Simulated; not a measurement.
{"formula": "Cu3AsS4", "space_group": "P-43m", "property": "surface energy and work function", "of": {"face": "(1 1 0)", "terminations": ["CuAsS2, with Cu2S2 at 1.86 Å beneath it as cut", "Cu2S2, with CuAsS2 at 1.86 Å beneath it as cut"]}, "method": {"name": "r²SCAN on a slab", "program": "dft", "known_error": "In our r²SCAN tests, work functions were 0.2 eV too low on average and up to 0.7 (37 faces of 16 crystals), and five elements' mean surface energies within 21% of measurement; compounds' are untested."}, "notes": ["The surface stress is rough: in our test on one face of a metal, it went from 0.8 to 1.9 N/m with the mesh and the thickness.", "The cut breaks 7.7 Cu–S (2.27 Å) and 2.6 As–S (2.30 Å) bonds per nm², for the two new faces together.", "The slab's two sides differ, so its energy and stress are their means, and any pair of numbers is in the order of the terminations.", "The slab is bare and stoichiometric. A learned potential (PET-OMat) chose its cut and starting positions, from which r²SCAN relaxed it, with its middle held. A reconstruction may have been missed, and no other thickness was tried.", "The remaining notes are on the crystal's structure and ground state.", "A real form can lie above another if it is made at high pressure or temperature. DFT can also misrank two forms, as r²SCAN puts rutile above anatase, and hcp Co above bcc.", "r²SCAN puts Cu's and Ag's filled d levels too high, so such a compound's gap is typically 0.6 to 1.1 eV too narrow, and can close."], "caution": "Some of these results are doubtful; see the notes after them.", "structure": {"cell": {"a": 5.259}, "sites": [["Cu", "3c", 0, 0.5, 0.5], ["As", "1a", 0, 0, 0], ["S", "4e", 0.2525, 0.2525, 0.2525]], "relaxed_in": "r²SCAN", "starting_structure": "a calculated one from the Materials Project", "slab": {"atoms": 24, "thickness_A": 11.2, "surface_cell": {"a": 5.26, "b": 7.44, "gamma": 90.0}}}, "values": {"mean_surface_energy_J_per_m2": 0.33, "work_function_eV": [5.55, 5.6], "mean_tensile_surface_stress_averaged_over_directions_N_per_m": 0.6, "outer_atoms_move_out_from_slab_middle_A": [{"As": 0.13, "Cu": -0.45, "S": 0.05}, {"S": {"least": -0.04, "greatest": 0.17}, "Cu": -0.51}]}, "ground_state": {"method": "r²SCAN", "program": "dft", "energy_above_hull_meV_per_atom": 37, "magnetic_order": "none"}, "notes_on_the_results": {"notes": ["The atoms of so soft a crystal can stay where the learned potential left them, with forces under the limit, so the outer atoms' moves are unsure.", "The remaining notes are on the crystal's structure and ground state.", "Another structure of this formula, one built by analogy with a form of Cu₃SbS₄, in space group I-42m, lies 14 meV per atom below the crystal."]}, "run_times": {"this_property": ["The learned potential PET-OMat, first guess at the structure, which DFT may not use (8 atoms): 9 s on 4 vCPUs (AMD EPYC).", "The learned potential PET-OMat, screening and relaxations of candidate slabs, 3 runs (at most 112 atoms): from 34 s (1 face) to 2.8 min (9 faces) on 16 vCPUs (AMD EPYC), summing to 4.2 min.", "r²SCAN relaxation in a fixed cell, 3 runs (cell with vacuum, 5 steps): from 19 s (24 atoms, 49 k-points) to 48 s (24 atoms, 35 k-points) on 16 vCPUs (AMD EPYC), summing to 98 s.", "r²SCAN single point, 3 runs (cell with vacuum): from 27 s (24 atoms, 121 k-points) to 50 s (24 atoms, 88 k-points) on 16 vCPUs (AMD EPYC), summing to 1.8 min.", "r²SCAN single point, 3 runs (8 atoms): from 31 s (1,573 k-points) to 84 s (1,584 k-points) on 4 vCPUs (AMD EPYC), summing to 3.1 min.", "Together these used 2.3 vCPU-hours.", "These runs were for 3 cuts of its faces together."]}}